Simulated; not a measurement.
{"formula": "Pd2SnGe", "space_group": "P2_1/c", "property": "Mössbauer parameters", "of": {"nucleus": "119Sn"}, "method": {"name": "r²SCAN", "program": "dft", "known_error": "In our tests its isomer shifts missed 27 measured ones by 0.12 mm/s on average, and its splittings were typically a quarter off, and too large for tin(II)."}, "notes": ["The parameters are for atoms at rest. Velocities are for the γ ray of 23.87 keV. The splitting has the sign of eQVzz, for the excited level's tabulated quadrupole moment Q of −132 mb (Stone, IAEA, INDC(NDS)-0833, 2021).", "The isomer shift is against CaSnO₃ or SnO₂, from the density at the nucleus by a straight line that is fitted to the measured shifts of 27 sites. How well it ranks similar crystals hasn't been tested.", "Spin–orbit coupling is left out, which can move the gradients at and beside Sn. In our tests it moved some heavy elements' by next to nothing, and Bi's in Bi₂Se₃ by over half."], "values": {"sites": {"Sn": {"isomer_shift_mm_per_s": 1.99, "quadrupole_splitting_mm_per_s": -0.68, "Vzz_1e21_V_per_m2": 7.5, "asymmetry": 0.78, "Vzz_axis": "at 85° to its shortest bond (to Pd)"}}}, "structure": {"cell": {"a": 7.398, "b": 6.485, "c": 5.934, "beta": 90.14}, "sites": [["Pd", "4e", 0.1048, 0.1919, 0.4973], ["Pd", "4e", 0.346, 0.7009, 0.0084], ["Sn", "4e", 0.3769, 0.095, 0.1991], ["Ge", "4e", 0.1191, 0.5666, 0.3123]], "relaxed_in": "r²SCAN", "starting_structure": "a calculated one from the Alexandria database"}, "ground_state": {"method": "r²SCAN", "program": "dft", "energy_above_hull_meV_per_atom": 5, "magnetic_order": "none"}, "notes_on_the_results": {"notes": ["By Löwdin's projections, Sn's valence shell holds 1.46 s and 2.55 p electrons, of which the p orbital along the axis of Vzz holds 0.80 electrons, and the two across it 0.88 each on average. These counts move charge from anions to cations, so they compare only between sites with like neighbours, and to about 0.03 electron. In our tests an imbalance of under 0.2 electron followed the gradient poorly. In a few test crystals an s electron was worth about +3.6 mm/s of shift, and a p electron −0.4."]}, "run_times": {"this_property": ["r²SCAN single point with electric field gradients, 2 runs (16 atoms): 19 s (300 k-points) and 40 s (672 k-points) on 16 vCPUs (AMD EPYC).", "r²SCAN single point (16 atoms, 300 k-points): 32 s on 16 vCPUs (AMD EPYC).", "Together these used 24 vCPU-minutes."]}}